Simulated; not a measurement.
{"formula": "Cu3Pd4O12", "space_group": "Im-3", "property": "electric field gradients and quadrupole couplings", "method": {"name": "r²SCAN", "program": "dft", "known_error": "In our tests on 74 crystals, 83 quadrupole couplings of various elements lay typically 10% from the measured ones, and within 25% four times in five, though small ones can be far off."}, "notes": ["The gradients are for atoms at rest. Vzz is the tensor's principal value of largest size. A coupling is the size of eQVzz/h, for the isotope's tabulated quadrupole moment Q (Stone, IAEA, INDC(NDS)-0833, 2021).", "The remaining notes are on the crystal's structure and ground state.", "r²SCAN binds monovalent Cu in oxides too weakly against divalent Cu and the metal, by about 0.1 eV for each Cu atom in our test against measurement. So it makes Cu₂O unstable against CuO and Cu, though the real one is stable."], "caution": "Some of these results are doubtful; see the notes after them.", "structure": {"cell": {"a": 7.381}, "sites": [["Cu", "6b", 0, 0.5, 0.5], ["Pd", "8c", 0.25, 0.25, 0.25], ["O", "24g", 0, 0.1784, 0.3266]], "relaxed_in": "r²SCAN", "starting_structure": "a calculated one from the Alexandria database"}, "values": {"sites": {"Cu": {"Vzz_1e21_V_per_m2": -10.7, "asymmetry": 0.03, "Vzz_axis": "along ⟨100⟩", "isotope": "63Cu", "quadrupole_coupling_size_MHz": 56.7, "highest_NQR_line_MHz": 28.4}, "Pd": {"Vzz_1e21_V_per_m2": null}, "O": {"Vzz_1e21_V_per_m2": -19.2, "asymmetry": 0.24, "isotope": "17O", "quadrupole_coupling_size_MHz": 11.9, "highest_NQR_line_MHz": 3.53}}}, "ground_state": {"method": "r²SCAN", "program": "dft", "energy_above_hull_meV_per_atom": 69, "magnetic_order": "none"}, "notes_on_the_results": {"notes": ["In 10²¹ V/m², Vzz comes out as −2.38 (asymmetry 0.00) at Pd. That isn't given as a value, since it's what is left of large parts that cancel, on which our codes have disagreed.", "Among the atoms of Cu, Vzz lies along 3 different directions.", "By Löwdin's projections, Cu's d orbitals hold 9.15 electrons, and dxy + dx²−y² − (dxz + dyz)/2 − dz² is −0.66, with z along the axis of Vzz. These counts move charge from anions to cations, so they compare only between sites with like neighbours, and to about 0.03 electron. A positive imbalance makes Vzz more positive, but uneven p orbitals, which aren't counted, often outweigh it.", "At O, a coarser mesh of k-points may change the gradient by up to a quarter, or by 0.04 × 10²¹ V/m² where it is small.", "The remaining notes are on the crystal's structure and ground state.", "By the formula's charges, there are holes on its Cu or its anions, which r²SCAN may spread too far. So the real crystal may have moments or a gap, as most other salts with such holes do in our calculations."]}, "run_times": {"this_property": ["r²SCAN single point with electric field gradients (19 atoms, 864 k-points): 15 s on 16 vCPUs (Intel Xeon).", "r²SCAN single point with electric field gradients (19 atoms, 8×8×8 k-mesh): 24 s on 4 vCPUs (Intel Xeon).", "r²SCAN single point (19 atoms, 8×8×8 k-mesh): 24 s on 4 vCPUs (Intel Xeon).", "Together these used 7.2 vCPU-minutes."]}}